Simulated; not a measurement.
{"formula": "InTaO3", "space_group": "C2/m", "property": "Seebeck coefficient against doping and temperature", "of": {"carriers": "holes"}, "method": {"name": "Boltzmann equation at a constant relaxation time, on r²SCAN's bands with spin–orbit coupling", "program": "The DFT code and BoltzTraP2 26.3.1", "known_error": "In our only tests with gaps over 1 eV in r²SCAN, on three oxides and TiCoSb, whose gaps reach 2.2 eV, it fell short of all 14 measured coefficients, typically by a third. Our checks add no k-points between the lines that a note describes, so a value can occasionally be off by several times what they show, above all where many bands cross near an edge, as in a supercell."}, "notes": ["Each mass is that of one parabolic band with as many holes and the same conductivity or Seebeck coefficient.", "The values without an axis are for grains of all orientations side by side. In so low a symmetry the axes are the conductivity's principal ones, which are found anew at each doping and temperature.", "While one sign of carrier conducts, the coefficient depends on how the relaxation time changes with energy, and not on its length. The second set of values has scattering in proportion to the density of states, which in doped crystals missed measurements by more, nearly always falling short, and sometimes had the wrong sign.", "The highest power factor is sought among the dopings of 10¹⁷ to 10²¹ per cm³ that give the coefficient the carriers' own sign, and leave the Fermi level within 0.5 eV of the gap.", "Doping only moves the Fermi level in the static crystal's bands, which is crude at 10²¹ per cm³. Phonon drag and polarons are left out, and whether the crystal can be so doped or so heated isn't calculated.", "The remaining notes are on the crystal's structure and ground state.", "The gap of an oxide of Zn, Cd, In or tetravalent Sn in r²SCAN is often half the real one."], "structure": {"cell": {"a": 9.548, "b": 8.367, "c": 8.643, "beta": 100.04}, "sites": [["In", "4g", 0, 0.2198, 0], ["In", "4i", 0.2623, 0, 0.7555], ["Ta", "4h", 0, 0.2975, 0.5], ["Ta", "4i", 0.233, 0, 0.3143], ["O", "4i", 0.125, 0, 0.1135], ["O", "4i", 0.3793, 0, 0.5507], ["O", "8j", 0.1166, 0.1585, 0.41], ["O", "8j", 0.132, 0.3294, 0.7024]], "relaxed_in": "r²SCAN", "starting_structure": "a calculated one from the Open Quantum Materials Database"}, "values": {"net_doping_per_cm3": [1e+18, 1e+19, 1e+20, 1e+21], "seebeck_coefficient_microvolt_per_K": {"300 K": [694, 496, 299, 110], "600 K": [745, 547, 348, 146], "900 K": [766, 568, 369, 165]}, "seebeck_coefficient_with_scattering_by_density_of_states_microvolt_per_K": {"300 K": [665, 467, 278, 131], "600 K": [768, 570, 373, 183], "900 K": [801, 602, 404, 203]}, "seebeck_coefficient_by_axis_microvolt_per_K": {"best conducting": {"300 K": [703, 504, 307, 115], "600 K": [750, 552, 353, 149], "900 K": [770, 572, 373, 169]}, "second": {"300 K": [682, 484, 287, 100], "600 K": [737, 539, 340, 141], "900 K": [761, 562, 364, 161]}, "third": {"300 K": [675, 477, 282, 99], "600 K": [729, 531, 332, 130], "900 K": [747, 549, 350, 144]}}, "conductivity_over_relaxation_time_1e18_per_ohm_m_s": {"300 K": [0.012, 0.12, 1.2, 11], "600 K": [0.011, 0.11, 1.1, 10], "900 K": [0.01, 0.1, 1.0, 9.7]}, "conductivity_over_relaxation_time_by_axis_1e18_per_ohm_m_s": {"best conducting": {"300 K": [0.023, 0.23, 2.3, 22], "600 K": [0.022, 0.22, 2.2, 21], "900 K": [0.021, 0.21, 2.0, 20]}, "second": {"300 K": [0.01, 0.1, 1.0, 8.6], "600 K": [0.0086, 0.086, 0.85, 7.7], "900 K": [0.0077, 0.077, 0.76, 7.1]}, "third": {"300 K": [0.0037, 0.037, 0.36, 2.9], "600 K": [0.0029, 0.029, 0.28, 2.5], "900 K": [0.0024, 0.024, 0.24, 2.2]}}, "undoped_seebeck_coefficient_microvolt_per_K": {"900 K": -504}, "undoped_seebeck_coefficient_with_scattering_by_density_of_states_microvolt_per_K": {"900 K": -926}, "undoped_seebeck_coefficient_by_axis_microvolt_per_K": {"best conducting": {"900 K": -817}, "second": {"900 K": 33}, "third": {"900 K": -925}}, "undoped_conductivity_over_relaxation_time_1e18_per_ohm_m_s": {"900 K": 4e-05}, "undoped_conductivity_over_relaxation_time_by_axis_1e18_per_ohm_m_s": {"best conducting": {"900 K": 5e-05}, "second": {"900 K": 4.8e-05}, "third": {"900 K": 2.3e-05}}, "undoped_carriers_of_each_sign_per_cm3": {"900 K": 1100000000000000.0}, "fermi_level_below_the_valence_band_top_eV": {"300 K": [-0.14, -0.08, -0.02, 0.06], "600 K": [-0.34, -0.22, -0.1, 0.05], "900 K": [-0.55, -0.37, -0.19, 0.02]}, "conductivity_mass_in_electron_masses": {"300 K": [2.3, 2.3, 2.3, 2.5], "600 K": [2.5, 2.6, 2.6, 2.7], "900 K": [2.8, 2.8, 2.8, 2.9]}, "seebeck_mass_in_electron_masses": {"300 K": [4.7, 4.7, 4.7, 4.0], "600 K": [3.5, 3.5, 3.5, 2.9], "900 K": [2.8, 2.8, 2.7, 2.3]}, "highest_power_factor_over_relaxation_time_1e10_W_per_m_K2_s": {"300 K": 16, "600 K": 23, "900 K": 27}, "doping_at_that_power_factor_per_cm3": {"300 K": 5e+20, "600 K": 6e+20, "900 K": 8e+20}, "seebeck_coefficient_at_that_power_factor_microvolt_per_K": {"300 K": 169, "600 K": 187, "900 K": 190}, "gap_of_these_bands_eV": 2.01}, "ground_state": {"method": "r²SCAN", "program": "dft", "energy_above_hull_meV_per_atom": 79, "magnetic_order": "none"}, "notes_on_the_results": {"notes": ["The bands have a gap of 2.01 eV, against a gap of 2.03 eV without spin–orbit coupling.", "Within 0.3 eV of their top, the valence bands have maxima at a point near k = (0, 0.23, 0.5) (2 valleys) and at the zone-boundary point k = (0, 0, 0.5) (one valley, 0.28 eV lower). Here k is in the reciprocal axes of the conventional cell. Valleys with a barrier of under 15 meV between them count as one. Where two bands cross, the interpolation can make the crossing look like a valley.", "The sums count the calculated bands' states within 1.2 eV of the band edges, with BoltzTraP2's limit on the Fermi function's argument (fd._FD_XMAX) set to 60. For the second set, our script finds the mean squared velocity at each energy in bins of 0.005 meV, on up to eight randomly shifted k-meshes.", "BoltzTraP2 interpolated the bands from 693 k-points that symmetry leaves distinct, and misses further points near the edges by about 1 meV. The crystal's lattice planes lie up to 8.5 Å apart, so each k-point near a band edge was put on a line of 16 across the zone, at right angles to those planes. As a check, the sums were repeated with lines of half as many, and with a Fourier series that is smoother from one line to the next, each time with other random shifts. That changes the given tables of Seebeck coefficients and conductivities by 1% or less, with a coefficient's size taken as at least 86 μV/K and at most 500.", "The undoped values hang on the gap, and the coefficient above all on the assumption that electrons and holes have the same relaxation time. At 900 K they hold only for a perfect crystal, since a real one's defects can outnumber so few carriers. At 300 and 600 K so few carriers cross the gap that they aren't given."]}, "run_times": {"this_property": ["r²SCAN+SOC single point with band energies, 3 runs (20 atoms, 30 k-points): from 25 s (bands at 30 k-points) to 2.2 min (bands at 210 k-points) on 16 vCPUs (AMD EPYC), summing to 3.1 min.", "r²SCAN+SOC single point with band energies, 3 runs (20 atoms, 30 k-points, bands at 151 k-points): 65 s to 2.2 min each on 16 vCPUs (Intel Xeon), summing to 4.5 min.", "BoltzTraP2, band interpolation and Boltzmann transport, 3 runs (20 atoms, 9 bands): from 11 s to 15 s (both of those: 693 irreducible k-points) on 4 vCPUs (AMD EPYC), summing to 40 s.", "BoltzTraP2, band interpolation and search for valleys (20 atoms, 9 bands, 246 irreducible k-points): 3 s on 4 vCPUs (AMD EPYC).", "Together these used 2.1 vCPU-hours."]}}